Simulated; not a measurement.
{"formula": "Na3Mg2MoO6", "space_group": "C2/m", "property": "magnetic ordering temperature, exchange couplings and magnons", "method": {"name": "r²SCAN+U (U = 2.7 eV on Mo) fit to collinear orders' energies, with a classical Monte Carlo", "program": "The DFT code and UppASD 6.0.2", "known_error": "On oxides and fluorides with a U it was mostly too low, and came within a quarter of the measured ordering temperature for 7 of 9 in our first test but only 1 of 11 in a second, where it gave 0.1 to 2 times the measured one, and it was far too high for a ferromagnetic iodide."}, "notes": ["The couplings are from the energies of collinear orders, with the relaxed crystal held. 10 runs were made, in cells of up to 24 atoms. The k-meshes have 40 to 48 points.", "They are fitted to E = −Σ J e·e over pairs of unit vectors, so a positive J favours parallel spins. There are 5 couplings, out to 7.1 Å, which take in those of longer bonds. They have as many terms as there are energies, so nothing tests the fit.", "The magnons are from linear spin-wave theory without anisotropy.", "The Curie–Weiss temperature is much rougher than an ordering temperature, and can have the wrong sign where couplings compete.", "A coupling's neighbours are the number of such pairs that an atom of its first site has, on average.", "With the same couplings, quantum spins S would have mean-field and Curie–Weiss temperatures (S + 1)/S times as large as these classical ones.", "With a U the couplings and magnons may still be too strong. Classical spins order too low, which can hide that in the temperature.", "The remaining notes are on the crystal's structure and ground state.", "The gap in r²SCAN+U may be too narrow, but a U on Mo or W can also open a gap in a crystal that is really a metal.", "r²SCAN+U can choose the wrong magnetic order, or give one to a crystal that really has none.", "A U can give moments to a compound with one d electron that really has none, as it does the metal SrVO₃, and VO₂, whose ions really pair."], "structure": {"cell": {"a": 5.252, "b": 9.266, "c": 5.607, "beta": 108.03}, "sites": [["Na", "2a", 0, 0, 0], ["Na", "4g", 0, 0.3266, 0], ["Mg", "4h", 0, 0.1709, 0.5], ["Mo", "2d", 0, 0.5, 0.5], ["O", "4i", 0.2575, 0, 0.6977], ["O", "8j", 0.2291, 0.3397, 0.7053]], "relaxed_in": "r²SCAN+U (U = 2.7 eV on Mo)", "starting_structure": "a calculated one from the Alexandria database"}, "values": {"neel_temperature_K": 12, "mean_field_temperature_K": 17, "curie_weiss_temperature_K": 11, "model_keeps_the_order": true, "magnon_bandwidth_meV": 16, "fastest_magnon_speed_km_per_s": 2.3, "slowest_magnon_speed_km_per_s": 0.87, "mean_spins_with_what_they_induce_μB": {"Mo": 1.0}, "chief_couplings": [{"pair": "Mo–Mo", "distance_Å": 5.25, "neighbours": 2, "spins": "parallel", "J_meV": -0.01}, {"pair": "Mo–Mo", "distance_Å": 5.33, "neighbours": 4, "spins": "parallel", "J_meV": 0.92}, {"pair": "Mo–Mo", "distance_Å": 5.61, "neighbours": 2, "spins": "opposed", "J_meV": 0.01}, {"pair": "Mo–Mo", "distance_Å": 6.39, "neighbours": 2, "spins": "opposed", "J_meV": -0.35}, {"pair": "Mo–Mo", "distance_Å": 7.12, "neighbours": 4, "spins": "opposed", "J_meV": 0.0}]}, "ground_state": {"method": "r²SCAN+U", "program": "dft", "energy_above_hull_meV_per_atom": 12, "magnetic_order": "antiferromagnetic"}, "notes_on_the_results": {"notes": ["All of one atom's couplings add up to: Mo +4.37 meV. In such a sum each counts as positive where it favours this order. In the model, parallel spins lie 0.70 meV per spin above this order, with the structure held.", "In the model this order is stable against every small turn, so no spiral, canting or other order lies lower."]}, "run_times": {"this_property": ["r²SCAN+U single point, 6 runs (24 atoms, 40 k-points, spin-polarised): 14 to 56 s each on 4 vCPUs, summing to 3.5 min.", "r²SCAN+U single point, 4 runs (24 atoms, spin-polarised): from 5 s (48 k-points) to 18 s (40 k-points) on 16 vCPUs, summing to 47 s.", "UppASD, classical Heisenberg Monte Carlo temperature scan with the model's ground state and spin waves (2 spins and 14 couplings per cell, supercells of some thousands of spins): 16 s on 16 vCPUs (AMD EPYC).", "Together these used 31 vCPU-minutes."]}}